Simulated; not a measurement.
{"formula": "LaSc2Ni9", "space_group": "P6_3/mmc", "property": "orbital make-up of the electronic states", "method": {"name": "r²SCAN, with Löwdin's projections of the states", "program": "our DFT code", "known_error": "In our tests on 61 crystals, our DFT code and VASP agreed within 0.05 eV on a centre and 1 point on a share nine times in ten, but another choice of orbitals often changes a share by 10 to 60% of itself, and typically moves a centre by 0.1 eV, or by 0.3 for an early metal's d and 0.7 for a metal's p."}, "notes": ["Our DFT code projects the states on free atoms' orbitals, made orthogonal by Löwdin's method, and our own script averages over energy, so counts and shares are approximate.", "A shell's centre is the mean energy of the middle 80% of its filled states, over all its element's atoms, and its marks are the means around their 10% and 90% points. Its count includes its share of the bonds, so a formally empty shell has one too.", "Energies are from the Fermi level, and states are counted down to −12 eV, or −17 for La 5d and Sc 3d. A shell may have gaps between its marks, so its centre is a mean and needn't be a level. Weight in a distant band can pull a mark far out, and the centre too.", "Densities of states are of both spins, and are converged to about 5%, except beside narrow peaks and in dips. Those at the Fermi level are averaged over about 0.1 eV, so beside a steep edge they take in its tail.", "The rest of the states lies in shells that aren't named, such as most elements' outer s, or in no orbital, as between the atoms. Most metals' empty p shells aren't projected on, so their neighbours' counts and shares take in part of that weight.", "The d shells of La and Sc are wide enough to take in part of the neighbours' states, so their weight in the filled states and at the Fermi level can be too high.", "The f shell of La is empty in the free atom, so its count is mixed in from other states, and its weight in the filled states and at the Fermi level depends much on the projection."], "caution": "The crystal's structure or ground state is in some doubt; see the notes after the results.", "values": {"filled_shells": {"La 5d": {"electrons_per_atom": 2.7, "centre_eV": -2.91, "lower_mark_eV": -5.0, "upper_mark_eV": -0.7}, "La 4f": {"electrons_per_atom": 0.3, "centre_eV": -1.89, "lower_mark_eV": -3.5, "upper_mark_eV": -0.5}, "Sc 3d": {"electrons_per_atom": 1.9, "centre_eV": -2.39, "lower_mark_eV": -4.4, "upper_mark_eV": -0.7}, "Ni 3d": {"electrons_per_atom": 8.9, "centre_eV": -1.93, "lower_mark_eV": -3.4, "upper_mark_eV": -0.6}}, "states_at_the_fermi_level_per_eV_per_atom": 0.87, "mean_states_per_eV_per_atom_in_ranges_from_the_fermi_level": {"−1.5 to 0 eV": 1.87, "−0.3 to 0 eV": 1.01, "0 to 0.3 eV": 0.71, "0 to 1.5 eV": 0.75}, "shares_at_the_fermi_level_percent": {"Ni 3d": 71, "Sc 3d": 9, "La 5d": 4, "La 4f": 1, "the rest": 15}, "states_at_the_fermi_level_per_eV_per_atom_of_its_element": {"La 5d": 0.47, "La 4f": 0.062, "Sc 3d": 0.46, "Ni 3d": 0.83}}, "structure": {"cell": {"a": 4.884, "c": 15.803}, "sites": [["La", "2c", "1/3", "2/3", 0.25], ["Sc", "4f", "1/3", "2/3", 0.0365], ["Ni", "2a", 0, 0, 0], ["Ni", "2b", 0, 0, 0.25], ["Ni", "2d", "1/3", "2/3", 0.75], ["Ni", "12k", 0.1683, 0.3366, 0.621]], "relaxed_in": "r²SCAN", "starting_structure": "a calculated one from the Alexandria database"}, "ground_state": {"method": "r²SCAN", "program": "our DFT code", "energy_above_hull_meV_per_atom": 0, "magnetic_order": "ferromagnetic", "kind_of_order_is_decided_in_this_method": false}, "notes_on_the_results": {"notes": ["Within 1.5 eV of the Fermi level the density of states, per eV and atom and averaged over about 0.1 eV, is highest (2.80) at −1.00 eV. Within 1.5 eV of the Fermi level it is lowest (0.43) at +0.80 eV.", "The remaining notes are on the crystal's structure and ground state.", "The magnetic order is undecided, since the lowest states are too close to rank with confidence. DFT often gives a metal weak moments that the real one lacks, so this one's may not be real."]}, "run_times": {"this_property": ["Our DFT code, r²SCAN single point with density of states (24 atoms, 243 k-points, 1,280-point k-mesh for the density of states, spin-polarised): 3.3 min on 16 vCPUs (Intel Xeon)."]}}